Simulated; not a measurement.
{"formula": "NbPt2Cu", "space_group": "I4/mmm", "property": "optical response and colour of a metal", "method": {"name": "r²SCAN", "program": "dft", "known_error": "In our tests on 21 metals, its reflectance near 633 nm missed the measured one by 4 percentage points in the median, but by 19 to 28 in copper, TiN and AuAl₂, and in an earlier test by 38 in VN."}, "notes": ["The spectrum is that of independent particles, without local fields or spin–orbit coupling. The free electrons' damping isn't calculated, but taken as 0.1 eV. The transitions between bands are smeared by 0.1 eV, and their lifetimes, which would smooth peaks and dips, are left out.", "A reflectance is a flat surface's at normal incidence, and the colour is that of its mirror reflection in daylight. They and ε are means over polarisations. The film is free-standing and has that mean ε, and the sunlight is AM1.5G. The sphere is far smaller than the wavelength, and a value for a range is a mean over photon energy. The dip is the lowest clear local minimum from 390 to 750 nm, and its place is only rough.", "r²SCAN puts the filled d bands of Cu too high, so any transitions from them begin too low, in a true metal by some tenths of an eV.", "The lowest plasmon is taken as the first energy at which ε₁ rises through zero with an ε₂ under 2, or under 5 if that zero is sharp. The strongest peak of energy loss can lie far higher. Over 8 eV ε₁ often grazes zero, so the plasmon can be many eV wide, and another zero could have counted. Its energy hasn't been tested against measurement."], "structure": {"cell": {"a": 3.915, "c": 7.742}, "sites": [["Nb", "2a", 0, 0, 0], ["Pt", "4d", 0, 0.5, 0.25], ["Cu", "2b", 0, 0, 0.5]], "relaxed_in": "r²SCAN", "starting_structure": "a calculated one from the Alexandria database"}, "values": {"unscreened_plasma_energy_of_free_electrons_eV": 3.18, "least_unscreened_plasma_energy_over_polarisations_eV": 3.04, "polarisation_of_plasmon_and_onset": "along c", "lowest_plasmon_eV": 13.26, "interband_onset_eV": null, "reflectance_percent": {"450 nm": 53, "550 nm": 53, "633 nm": 49, "650 nm": 49}, "permittivity_at_633_nm": {"ε1": 15, "ε2": 20}, "dip_in_reflectance": {"wavelength_nm": 670, "reflectance_percent": 49}, "interband_ε2": {"0.5 eV": 47, "0.75 eV": 38, "1 eV": 34, "1.25 eV": 31, "1.5 eV": 24, "2 eV": 21, "3 eV": 28, "5 eV": 9.5}, "colour_CIELAB": {"L*": 78, "a*": -2, "b*": -1, "C*": 2}, "sunlight_absorbed_by_an_opaque_piece_percent": 45, "daylight_through_a_10_nm_film_percent": 17, "width_of_hyperbolic_range_eV": 0.0, "absorption_of_a_small_sphere_in_water_um2_per_um3": {"400 to 700 nm": 7.5, "700 to 1350 nm": 4.2}, "mean_interband_ε2_from_800_to_2500_nm": 34}, "ground_state": {"method": "r²SCAN", "program": "dft", "energy_above_hull_meV_per_atom": 26, "magnetic_order": "none"}, "notes_on_the_results": {"notes": ["The free electrons' plasma energy is 3.18 eV (3.0 across c and 3.4 along c). The plasmon is given for light polarised along c, where the crystal conducts best. That polarisation's ε₁ first rises through zero at 0.87 eV, but with an ε₂ of 26 that is too damped to count as a plasmon. The lowest zero that is sharp, or has little loss, is the plasmon at 13.26 eV.", "Up to 8 eV, the mean ε₂ of the transitions between bands has a local peak of 29 at 3.0 eV. For light polarised along c, the ε₂ of the transitions between bands is already over 1 at 0.3 eV, the lowest energy that is looked at, so no onset is given. A clear window, in which it stays under 1 just above the plasmon, is looked for only where the plasmon lies under 5 eV.", "At 633 nm, depending on the polarisation, it reflects 50% across c and 47% along c, a contrast of 3 points.", "The absorption of a small sphere of it in water has no strong, clear peak between 0.5 and 5 eV, but rises to 49 μm² per μm³ by 5 eV. The sphere's plasmon needs ε₁ near −3.5 and a small ε₂.", "From 3.10 eV to 3.96 eV, ε₁ is negative for one polarisation and positive for another, and that is the widest of several such stretches. But to count as hyperbolic it has to be larger in size than ε₂ in both, and no such range is 0.05 eV wide. Within that stretch it comes nearest at 3.20 eV, where ε is −2.9 + 26i across c and 11 + 24i along c.", "The remaining notes are on the crystal's structure and ground state.", "The crystal lies 26 meV per atom above another structure of this formula, one from OQMD in space group Pmmn."]}, "run_times": {"this_property": ["r²SCAN single point with independent-particle optics (4 atoms, 972 k-points, 486-point k-mesh for the optics, 69 bands, k·p interpolation between the k-points): 32 s on 4 vCPUs (AMD EPYC)."]}}